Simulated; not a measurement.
{"formula": "Cs2LiFeBr6", "space_group": "Fm-3m", "property": "effective masses", "method": {"name": "r²SCAN+U+rVV10 without spin–orbit coupling or phonons, as the bare bands' conductivity masses, averaged over each edge's carriers at 300 K", "program": "The DFT code and BoltzTraP2 26.3.1", "known_error": "We have no test on magnets, whose masses depend strongly on the functional and the U."}, "notes": ["The distance to the next band is the least at one k-point, among the states within 0.1 eV of the edge.", "The masses are averaged over magnetic domains.", "The moments are held in their order, which a real crystal may have lost at 300 K. Another order, even of nearly the same energy, can halve or double a heavy mass.", "These masses can depend strongly on the U, and with the same U two codes differed by a quarter in one of our tests. Real carriers in such a crystal may hop as small polarons, which are left out.", "The remaining notes are on the crystal's structure and ground state.", "In our tests on five chlorides and bromides, the gap in r²SCAN with a U was up to 1.5 eV too narrow.", "r²SCAN+U+rVV10 can choose the wrong magnetic order, or give one to a crystal that really has none."], "caution": "Some of these results are doubtful; see the notes after them.", "values": {"electron_mass_mₑ": 2.4, "electron_density_of_states_mass_mₑ": 2.5, "effective_density_of_conduction_states_at_300_K_per_cm3": 9.8e+19, "distance_to_the_next_conduction_band_of_its_spin_eV": 0.16, "hole_mass_mₑ": 1.5, "hole_density_of_states_mass_mₑ": 3.1, "effective_density_of_valence_states_at_300_K_per_cm3": 1.4e+20, "distance_to_the_next_valence_band_of_its_spin_eV": 0.0}, "structure": {"cell": {"a": 10.62}, "sites": [["Cs", "8c", 0.25, 0.25, 0.25], ["Li", "4a", 0, 0, 0], ["Fe", "4b", 0.5, 0.5, 0.5], ["Br", "24e", 0.2587, 0, 0]], "relaxed_in": "r²SCAN+U+rVV10 (U = 2.5 eV on Fe)", "starting_structure": "a calculated one from the Alexandria database"}, "ground_state": {"method": "r²SCAN+U+rVV10", "program": "dft", "energy_above_hull_meV_per_atom": 12, "magnetic_order": "antiferromagnetic"}, "notes_on_the_results": {"notes": ["HSE06 puts a band edge in another valley, so the masses may differ from these.", "The magnetic cell is twice as large as the crystal's primitive cell. That folds the bands, so the next band can be the same one, brought from another wavevector."]}, "run_times": {"this_property": ["r²SCAN+U+rVV10 single point with band energies, 5 runs (20 atoms, 64 k-points, spin-polarised): from 24 s (bands at 18 k-points) to 2.5 min (bands at 320 k-points) on 16 vCPUs (Intel Xeon), summing to 7.5 min.", "BoltzTraP2, band interpolation and Boltzmann transport (20 atoms, 28 bands, 338 irreducible k-points): 6 s on 4 vCPUs (AMD EPYC).", "Together these used 2.0 vCPU-hours."]}}